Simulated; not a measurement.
{"formula": "Ba3Pd4Zn4", "space_group": "I-43m", "property": "relaxed structure and formation energy", "method": {"name": "r²SCAN", "program": "dft", "known_error": "On alloys and other crystals with few anions or none in our tests, it missed measured formation enthalpies by 0.05 eV per atom and volumes by 1.5% on average. Its competing phases and elements may have used any of our builds. Put on one zero, their energies agreed within 0.13 meV per atom in nine of ten, but about one magnetic run in fifty ended in another state."}, "notes": ["A learned potential took the relaxation's first steps, and DFT finished it. No distortion of lower symmetry was looked for, except any that an order of spins or orbitals brings, so the crystal may be unstable against one.", "The hull is built from a list of measured and predicted phases of these elements, in the same method. Most of those were relaxed by a learned potential and then loosely by DFT, which in a few left the potential's cell as it was.", "In our tests the cohesive energies of 22 transition metals missed by 0.4 eV per atom on average, and a compound carries its elements' errors in proportion.", "The states at the Fermi level are averaged over about 0.1 eV.", "The formation energy is relative to bcc Ba, fcc Pd (ferromagnetic in r²SCAN, unlike the real metal; the moments lower that metal by about 10 meV per Pd atom) and hcp Zn.", "Our list of phases has no other structure of this formula, so none was compared."], "values": {"formation_energy_eV_per_atom": -0.516, "energy_above_hull_meV_per_atom": 46, "cohesive_energy_eV_per_atom": 3.1, "band_gap_eV": 0.0, "states_at_fermi_level_per_eV_per_atom": 0.62, "unenhanced_sommerfeld_coefficient_mJ_per_K2_per_mol_of_atoms": 1.45, "density_g_per_cm3": 7.1, "volume_Å3_per_atom": 23.38, "magnetic_order": "none", "dimensions_of_bonding": 3, "is_polar": false, "nearest_neighbours_Å": {"Pd–Zn": 2.51, "Ba–Zn": 3.29}, "neighbours": {"Ba": "8 Zn (4 at 3.29 and 4 at 3.81 Å), 4 Pd at 3.32 Å and 4 Ba at 4.01 Å", "Pd": "4 Zn (1 at 2.51 and 3 at 2.66 Å), 3 Pd at 2.87 Å and 3 Ba at 3.32 Å", "Zn": "4 Pd (1 at 2.51 and 3 at 2.66 Å) and 6 Ba (3 at 3.29 and 3 at 3.81 Å)"}, "lowest_mixture_of_other_formulas": [{"formula": "BaPdZn", "space_group": "P6_3/mmc", "share_of_atoms": 0.636, "formation_energy_eV_per_atom": -0.546, "structure_is_from": "OQMD"}, {"formula": "BaPd3Zn2", "space_group": "P6/mmm", "share_of_atoms": 0.182, "formation_energy_eV_per_atom": -0.656, "structure_is_from": "Alexandria"}, {"formula": "BaPd2Zn3", "space_group": "Cmcm", "share_of_atoms": 0.182, "formation_energy_eV_per_atom": -0.529, "structure_is_from": "OQMD"}], "energy_above_that_mixture_meV_per_atom": 46}, "structure": {"cell": {"a": 8.012}, "sites": [["Ba", "6b", 0, 0.5, 0.5], ["Pd", "8c", 0.1268, 0.1268, 0.1268], ["Zn", "8c", 0.3078, 0.3078, 0.3078]], "relaxed_in": "r²SCAN", "before_relaxation": {"source": "a calculated one from the Alexandria database", "space_group": "I-43m", "cell": {"a": 8.1}, "sites": [["Ba", "6b", 0, 0.5, 0.5], ["Pd", "8c", 0.1262, 0.1262, 0.1262], ["Zn", "8c", 0.3071, 0.3071, 0.3071]]}}, "notes_on_the_results": {"notes": ["No lower state came from starting with parallel spins."]}, "run_times": {"relaxation_and_ground_state": ["The learned potential PET-MAD, first guess at the structure, which DFT may not use (11 atoms): 15 s on 4 vCPUs (AMD EPYC).", "r²SCAN single point, 5 runs (11 atoms): from 5 s (5×5×5 k-mesh, light settings) to 20 s (32 k-points, spin-polarised) on 4 vCPUs (AMD EPYC), summing to 62 s.", "r²SCAN relaxation (11 atoms, 6×6×6 k-mesh, 4 steps): 18 s on 4 vCPUs (Intel Xeon).", "r²SCAN single point with band energies (11 atoms, 6×6×6 k-mesh, bands at 50 k-points): 30 s on 4 vCPUs (AMD EPYC).", "Together these used 8.3 vCPU-minutes."]}}